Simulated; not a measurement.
{"formula": "YbFe4P12", "space_group": "Im-3", "property": "optical response and colour of a metal", "method": {"name": "r²SCAN", "program": "dft", "known_error": "In our tests on 21 metals, its reflectance near 633 nm missed the measured one by 4 percentage points in the median, but by 19 to 28 in copper, TiN and AuAl₂, and in an earlier test by 38 in VN."}, "notes": ["The spectrum is that of independent particles, without local fields or spin–orbit coupling. The free electrons' damping isn't calculated, but taken as 0.1 eV. The transitions between bands are smeared by 0.1 eV, and their lifetimes, which would smooth peaks and dips, are left out.", "A reflectance is a flat surface's at normal incidence, and the colour is that of its mirror reflection in daylight. They and ε are means over polarisations. The film is free-standing and has that mean ε, and the sunlight is AM1.5G. The sphere is far smaller than the wavelength, and a value for a range is a mean over photon energy.", "These are the figures of the magnetic order that is given, and can change much with that order. The plasma energy and colour can be far off if the moments are false. Correlation, which makes the electrons of a narrow f band heavier, is left out, so the real plasma energies are probably lower. r²SCAN misplaces the f levels of Yb, so the transitions from or to them are unreliable.", "The lowest plasmon is taken as the first energy at which ε₁ rises through zero with an ε₂ under 2, or under 5 if that zero is sharp. The strongest peak of energy loss can lie far higher. Over 8 eV ε₁ often grazes zero, so the plasmon can be many eV wide, and another zero could have counted. Its energy hasn't been tested against measurement.", "The remaining notes are on the crystal's structure and ground state.", "r²SCAN binds trivalent Yb too weakly, by about 0.6 eV for each Yb atom beyond its usual error, and divalent YbCl₂ by 0.4, in our tests against measurement. It also puts Yb's filled 4f levels too high, which narrows the gap of a compound of divalent Yb or closes it. r²SCAN puts the magnetic metals Cr, Fe and Co too low in energy beside many of their compounds, so one that has been made can seem unstable, most of all where that element is among its competing phases."], "caution": "The crystal's structure or ground state is in some doubt; see the notes after the results.", "structure": {"cell": {"a": 7.761}, "sites": [["Yb", "2a", 0, 0, 0], ["Fe", "8c", 0.25, 0.25, 0.25], ["P", "24g", 0, 0.149, 0.3518]], "relaxed_in": "r²SCAN", "starting_structure": "a calculated one from the Materials Project"}, "values": {"unscreened_plasma_energy_of_free_electrons_eV": 1.36, "lowest_plasmon_eV": 21.95, "interband_onset_eV": null, "reflectance_percent": {"450 nm": 47, "550 nm": 46, "633 nm": 43, "650 nm": 43}, "permittivity_at_633_nm": {"ε1": 21, "ε2": 8.0}, "interband_ε2": {"0.5 eV": 21, "0.75 eV": 14, "1 eV": 7.9, "1.25 eV": 3.4, "1.5 eV": 2.7, "2 eV": 8.0, "3 eV": 16, "5 eV": 20}, "colour_CIELAB": {"L*": 73, "a*": -2, "b*": -1, "C*": 2}, "sunlight_absorbed_by_an_opaque_piece_percent": 58, "daylight_through_a_10_nm_film_percent": 27, "absorption_of_a_small_sphere_in_water_um2_per_um3": {"400 to 700 nm": 4.4, "700 to 1350 nm": 1.8}, "mean_interband_ε2_from_800_to_2500_nm": 8.8}, "ground_state": {"method": "r²SCAN", "program": "dft", "energy_above_hull_meV_per_atom": 3, "magnetic_order": "ferromagnetic"}, "notes_on_the_results": {"notes": ["The mean ε₁ first rises through zero at 0.22 eV, but with an ε₂ of 31 that is too damped to count as a plasmon. The lowest zero that is sharp, or has little loss, is the plasmon at 21.95 eV.", "Up to 8 eV, the mean ε₂ of the transitions between bands has a local peak of 25 at 4.2 eV. It is already over 1 at 0.3 eV, the lowest energy that is looked at, so no onset is given. A clear window, in which it stays under 1 just above the plasmon, is looked for only where the plasmon lies under 5 eV.", "Between 0.5 and 5 eV, a small sphere of it in water absorbs with its most prominent peak at 0.96 eV, where its cross-section for each volume is 3.7 μm² per μm³ and ε is 9.7 + 9.5i. By 5 eV that cross-section has risen further, to 27. The sphere's plasmon needs ε₁ near −3.5 and a small ε₂.", "The remaining notes are on the crystal's structure and ground state.", "DFT often gives a metal weak moments that the real one lacks, so this one's may not be real."]}, "run_times": {"this_property": ["r²SCAN single point with independent-particle optics (17 atoms, 8×8×8 k-mesh, 98 empty bands, spin-polarised): 7.0 min on 16 vCPUs (AMD EPYC)."]}}